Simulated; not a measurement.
{"formula": "C20H36NiS8", "space_group": "P-1", "property": "band gap", "method": {"name": "HSE06, without phonons or spin–orbit coupling, but for the values that name the coupling", "program": "dft", "known_error": ""}, "notes": ["Coordinates of k are in the reciprocal axes of the conventional cell."], "values": {"band_gap_eV": 0.7, "gap_type": "indirect", "valence_top_at": "zone-boundary point k = (0, 0.5, −0.5)", "conduction_bottom_at": "zone-boundary point k = (0.5, 0, −0.5)", "least_direct_gap_eV": 0.85, "least_direct_gap_at": "zone-boundary point k = (0, 0.5, −0.5)", "band_gap_with_spin_orbit_eV": 0.7}, "structure": {"cell": {"a": 5.493, "b": 8.552, "c": 14.576, "alpha": 101.31, "beta": 91.88, "gamma": 98.75}, "sites": [["Ni", "1a", 0, 0, 0], ["C", "2i", 0.0413, 0.0129, 0.7937], ["C", "2i", 0.0917, 0.5309, 0.8692], ["C", "2i", 0.1204, 0.5697, 0.1967], ["C", "2i", 0.2534, 0.1167, 0.8371], ["C", "2i", 0.2484, 0.6448, 0.4391], ["C", "2i", 0.2795, 0.6212, 0.8158], ["C", "2i", 0.2973, 0.168, 0.3458], ["C", "2i", 0.3106, 0.6619, 0.1452], ["C", "2i", 0.3616, 0.6775, 0.5389], ["C", "2i", 0.3952, 0.2046, 0.4477], ["H", "2i", 0.0201, 0.617, 0.9234], ["H", "2i", 0.0466, 0.6544, 0.2509], ["H", "2i", 0.0808, 0.5545, 0.4286], ["H", "2i", 0.1796, 0.4514, 0.9056], ["H", "2i", 0.1962, 0.7063, 0.7826], ["H", "2i", 0.2091, 0.4897, 0.2324], ["H", "2i", 0.2004, 0.7549, 0.4209], ["H", "2i", 0.2264, 0.7386, 0.1059], ["H", "2i", 0.2329, 0.7277, 0.5879], ["H", "2i", 0.2557, 0.2767, 0.3239], ["H", "2i", 0.26, 0.2548, 0.4937], ["H", "2i", 0.3507, 0.5369, 0.7607], ["H", "2i", 0.3781, 0.6008, 0.3887], ["H", "2i", 0.393, 0.5645, 0.5583], ["H", "2i", 0.435, 0.6903, 0.8621], ["H", "2i", 0.4037, 0.5796, 0.0966], ["H", "2i", 0.4332, 0.1183, 0.3003], ["H", "2i", 0.4252, 0.0924, 0.4686], ["S", "2i", 0.0179, 0.019, 0.3274], ["S", "2i", 0.1569, 0.0797, 0.1385], ["S", "2i", 0.3026, 0.146, 0.9559], ["S", "2i", 0.4603, 0.2096, 0.7689]], "relaxed_in": "r²SCAN+rVV10", "starting_structure": "a measured one from the Crystallography Open Database"}, "ground_state": {"method": "r²SCAN+rVV10", "program": "dft", "energy_above_hull_meV_per_atom": 78, "band_gap_eV": 0.53, "magnetic_order": "none"}, "notes_on_the_results": {"notes": ["Spin–orbit coupling doesn't change the gap in r²SCAN on this structure, and so is taken not to change HSE06's.", "The remaining notes are on the crystal's structure and ground state.", "Its volume ends 5% smaller than in the measured structure from which it began. The calculation leaves out thermal and zero-point expansion."]}, "run_times": {"this_property": ["HSE06 single point with band energies (65 atoms, 18 k-points, bands at 6 k-points): 70 s on 32 vCPUs (Intel Xeon).", "HSE06 single point (65 atoms, 18 k-points): 49 s on 32 vCPUs (Intel Xeon).", "r²SCAN single point, 2 runs (65 atoms): 15 s (24 k-points) and 44 s (80 k-points) on 16 vCPUs (Intel Xeon).", "r²SCAN single point with band energies, 3 runs (65 atoms, 36 k-points): from 10 s (bands at 15 k-points) to 40 s (bands at 131 k-points) on 16 vCPUs, summing to 74 s.", "r²SCAN+SOC single point with band energies (65 atoms, 30 k-points, with a search for the band edges over many further k-points): 36 s on 16 vCPUs (AMD EPYC).", "Together these used 1.8 vCPU-hours.", "Of these, the runs added for a study of the band edges with spin–orbit coupling (methods run: r²SCAN, r²SCAN+SOC) used 45 vCPU-minutes.", "A calculation may also rest on runs that weren't added for it."]}}